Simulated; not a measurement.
{"material": "amorphous SiO₂/largely crystalline HfO₂ with an oxide layer of 50% In and 50% Li, at 3.6×10¹⁴ cations/cm²", "family": "thinner and thicker dipole layers between amorphous silica and largely crystalline hafnia", "design": {"dopant": "Li", "codopant": "In", "share": 50, "cations": 4}, "added_cations_1e14_per_cm2": {"In": 1.81, "Li": 1.81}, "method": "Learned potentials made this structure. NEP89 quenched the two films, and PET-MAD relaxed them, and then, with every mass set to 25 u, melted the middle of the stack at 5000 K, held it at 3200 K for 4.5 ps, cooled it to 1400 K in 9 ps and then to 100 K, and relaxed it. r²SCAN at 500 eV (PAW, Γ point, dipole correction) then relaxed it for up to 12 steps, towards 0.12 eV/Å. Atoms tagged 0 stayed where the potentials put them, and those tagged 2 moved as one body. The undoped stacks' and crystalline oxides' values were calculated beforehand in the DFT code, with the same PAW files. A threshold shift is the vacuum step of a blank, which is the same stack with a layer of HfO₂, less this stack's. The blank's layer has as many cations as this one. What HSE06 adds to the blank is taken from a blank with eight. No cell was tested for whether bonds still join the silica to the hafnia.", "check_against_measurements": "At this dose the method failed its check. With La, Al and Y, mean shifts from the blank were 0.165 V off, where predicting no shift gives 0.166, though the three came out in the measured order. From the stack with no layer, which wasn't the check's zero, they were 0.05 V off. The measured values were interpolated or scaled from other doses, and the other elements and quantities are unchecked at this one. No measured shift was compared for In. No measured shift was compared for Li.", "limits": "There is no silicon channel, gate metal or fixed charge, and the layer was put at the interface by hand. The potentials have no explicit long-range electrostatics. PET-MAD's energies favour large dipoles more than r²SCAN's do, so it probably exaggerates differences between layers. The slab's free faces can set its gap. The melt's height is fixed by an assumed volume for each oxide, which the added thickness mostly repeats.", "note": "This is one small glass. Its step scatters from glass to glass by 0.6 to 1.2 V, depending on the layer, so only the mean of many is a prediction. A state's shares are as the DFT code divides it among the atoms, and another division would give other shares.", "zero_of_the_shifts": "The blank only adds HfO₂ to HfO₂, which should shift nothing, yet its vacuum step lies 0.21 ± 0.05 V from that of the stack with no layer, for an unknown cause. So the zero of these shifts is unsure by about that much, and those from the blank were mostly more negative than the measured ones.", "threshold_shift_of_all_cells_V": {"mean": -0.477, "standard_error": 0.083, "cells": 128, "mean_from_the_stack_with_no_layer": -0.264}, "r2SCAN": {"vacuum_step_hafnia_less_silica_eV": -1.21, "slab_gap_eV": 3.527, "highest_filled_state_shares": {"Si": 0.0, "O": 0.95, "Hf": 0.05, "In": 0.0, "Li": 0.0}, "lowest_empty_state_shares": {"Si": 0.0, "O": 0.38, "Hf": 0.61, "In": 0.0, "Li": 0.0}, "threshold_shift_V": -0.959, "largest_force_left_eV_per_angstrom": 0.067, "dopants": {"In": {"effective_coordination_number": 4.31, "oxygen_bond_angstrom": 2.082, "share_of_its_oxygens_on_Si": 0.9, "share_of_its_oxygens_on_Hf": 0.4}, "Li": {"effective_coordination_number": 2.93, "oxygen_bond_angstrom": 1.928, "share_of_its_oxygens_on_Si": 0.5, "share_of_its_oxygens_on_Hf": 0.67}}, "Si_O_Si_bridges": 40, "oxygens_on_one_Si": 16, "O_O_bonds": 0}, "structure_from_the_learned_potentials": {"cell_angstrom": [10.5, 10.5, 28.0], "elements": "Si Si O O Si O Si O Si Si O O O O O O Si O O Si O O Si O O O O O Si O O O O Si O O Si Si O O Si O Si Si O O Si Si O O O O O O Si O O O O O O O Si O O Si O Si Si O O Si O O O O O O Hf O Hf O O O Hf O O O O O O O Hf O O Hf O O O Hf O Hf Hf Hf Hf O Hf O Hf Hf O Hf O O O O O Hf O O Hf Hf O O Hf Hf O O O O O O O O O Hf Hf O O O Hf O Hf Hf O O In In O Li O Li", "tags": "01010000111000011101111001001111111001100001110001010110001110011110111022211112211121111122122211112122122121122121211221212111121112221121111211111111", "positions_angstrom": [[4.026, 0.804, 6.293], [9.326, 3.766, 10.753], [7.85, 9.579, 5.447], [7.869, 6.968, 9.913], [6.425, 9.243, 6.205], [7.815, 1.216, 8.661], [9.622, 6.257, 6.122], [5.628, 2.714, 8.94], [4.314, 7.627, 10.852], [1.387, 4.269, 14.251], [8.469, 8.106, 12.198], [0.784, 2.546, 5.602], [5.471, 4.987, 5.653], [0.204, 5.222, 5.422], [9.85, 6.064, 7.741], [5.093, 7.249, 9.433], [6.925, 2.089, 9.8], [1.713, 9.5, 9.099], [6.724, 6.075, 7.714], [6.484, 6.457, 9.247], [10.467, 4.617, 9.987], [3.66, 3.993, 10.466], [8.857, 8.083, 10.588], [9.876, 7.841, 5.775], [8.093, 5.905, 5.613], [2.74, 7.952, 10.723], [2.8, 4.302, 5.541], [1.184, 4.244, 7.615], [6.847, 4.417, 11.619], [6.229, 0.679, 10.391], [10.45, 7.937, 10.421], [2.135, 1.568, 9.866], [10.028, 2.726, 11.719], [4.696, 3.961, 9.265], [6.11, 5.037, 10.11], [3.598, 0.368, 7.826], [8.024, 10.09, 8.57], [3.459, 0.055, 13.466], [5.217, 8.887, 11.317], [4.524, 2.376, 6.137], [1.084, 0.961, 5.905], [5.212, 10.276, 5.821], [9.383, 9.387, 6.017], [5.726, 10.366, 11.639], [1.486, 6.561, 8.955], [2.29, 4.29, 15.702], [1.238, 4.073, 6.003], [2.177, 0.593, 8.615], [4.113, 4.438, 7.794], [4.523, 3.665, 14.047], [6.049, 7.687, 5.806], [4.421, 6.496, 11.938], [2.629, 0.649, 5.425], [8.323, 9.485, 10.029], [6.06, 5.793, 14.508], [6.734, 9.429, 7.807], [9.28, 9.691, 7.622], [1.032, 0.646, 7.493], [8.216, 3.226, 9.74], [2.088, 5.517, 13.451], [1.898, 0.29, 12.993], [10.432, 10.447, 5.324], [4.257, 4.004, 6.237], [6.888, 10.25, 12.781], [8.433, 4.847, 11.681], [8.342, 9.61, 12.945], [9.678, 10.378, 12.439], [0.467, 5.274, 8.635], [1.463, 8.026, 9.721], [6.313, 5.088, 12.992], [1.189, 7.957, 13.399], [6.55, 6.152, 6.12], [5.501, 9.791, 21.864], [7.966, 8.371, 20.522], [2.951, 9.914, 21.977], [8.769, 9.435, 14.529], [2.072, 1.503, 16.407], [0.216, 1.182, 19.884], [0.59, 1.282, 17.743], [10.474, 9.942, 22.02], [9.802, 1.368, 21.668], [4.34, 6.218, 17.733], [0.224, 8.278, 19.93], [0.231, 4.79, 19.987], [9.569, 4.705, 21.535], [4.46, 10.257, 17.584], [9.442, 0.803, 16.908], [6.367, 5.062, 15.978], [7.03, 6.232, 18.368], [9.261, 5.256, 17.186], [3.062, 6.572, 21.905], [7.99, 4.52, 20.351], [2.991, 10.193, 16.266], [0.566, 3.031, 21.814], [8.435, 6.397, 21.995], [6.722, 9.976, 20.294], [1.94, 2.984, 13.406], [1.062, 6.743, 15.842], [7.183, 10.385, 18.388], [4.888, 8.082, 17.705], [5.53, 1.315, 20.059], [7.966, 10.013, 16.471], [4.206, 8.254, 21.416], [1.895, 3.027, 20.288], [3.61, 2.808, 15.472], [2.718, 8.281, 20.002], [1.607, 9.977, 20.371], [1.056, 3.204, 18.167], [4.257, 1.068, 21.668], [0.777, 8.137, 17.353], [7.448, 6.697, 14.591], [9.628, 8.046, 21.572], [0.375, 6.457, 21.876], [5.403, 8.325, 19.672], [2.796, 4.819, 20.061], [4.597, 6.474, 14.623], [5.783, 1.758, 22.676], [5.578, 4.694, 17.863], [6.901, 3.102, 18.31], [8.653, 2.977, 22.376], [6.932, 6.346, 20.478], [7.955, 6.664, 16.598], [8.041, 0.887, 20.947], [1.528, 9.983, 18.213], [4.325, 4.955, 21.57], [5.929, 1.45, 17.837], [6.579, 8.321, 16.663], [3.052, 8.184, 16.651], [1.302, 6.427, 18.258], [3.482, 3.032, 21.739], [10.472, 4.368, 14.955], [6.658, 0.908, 16.087], [1.005, 9.571, 15.76], [5.554, 6.784, 21.852], [2.736, 1.163, 20.147], [1.689, 6.481, 20.307], [0.677, 4.923, 16.974], [9.274, 8.2, 17.046], [6.014, 4.31, 22.356], [4.544, 2.966, 17.219], [0.423, 9.593, 13.856], [4.398, 0.553, 12.289], [2.651, 7.195, 14.619], [6.843, 2.824, 21.437], [5.426, 4.928, 19.916], [3.441, 9.138, 14.262], [1.311, 1.864, 11.682], [3.787, 4.646, 12.426], [3.887, 0.908, 14.788], [8.45, 4.193, 18.547], [6.499, 2.88, 11.416], [8.52, 6.342, 13.088]]}, "structure_after_r2SCAN": {"cell_angstrom": [10.5, 10.5, 28.0], "elements": "Si Si O O Si O Si O Si Si O O O O O O Si O O Si O O Si O O O O O Si O O O O Si O O Si Si O O Si O Si Si O O Si Si O O O O O O Si O O O O O O O Si O O Si O Si Si O O Si O O O O O O Hf O Hf O O O Hf O O O O O O O Hf O O Hf O O O Hf O Hf Hf Hf Hf O Hf O Hf Hf O Hf O O O O O Hf O O Hf Hf O O Hf Hf O O O O O O O O O Hf Hf O O O Hf O Hf Hf O O In In O Li O Li", "tags": "01010000111000011101111001001111111001100001110001010110001110011110111022211112211121111122122211112122122121122121211221212111121112221121111211111111", "positions_angstrom": [[4.026, 0.804, 6.293], [9.316, 3.728, 10.694], [7.85, 9.579, 5.447], [7.853, 6.938, 9.898], [6.425, 9.243, 6.205], [7.815, 1.216, 8.661], [9.622, 6.257, 6.122], [5.628, 2.714, 8.94], [4.289, 7.543, 10.898], [1.339, 3.874, 14.204], [8.57, 8.068, 12.138], [0.784, 2.546, 5.602], [5.471, 4.987, 5.653], [0.204, 5.222, 5.422], [9.85, 6.064, 7.741], [5.031, 7.103, 9.477], [6.896, 2.047, 9.783], [1.712, 9.466, 9.014], [6.724, 6.075, 7.714], [6.47, 6.407, 9.253], [10.442, 4.636, 9.984], [3.635, 3.977, 10.408], [8.882, 8.043, 10.518], [9.876, 7.841, 5.775], [8.093, 5.905, 5.613], [2.773, 8.044, 10.686], [2.8, 4.302, 5.541], [1.184, 4.244, 7.615], [6.875, 4.293, 11.538], [6.177, 0.587, 10.298], [10.468, 7.92, 10.337], [2.054, 1.471, 9.932], [9.955, 2.621, 11.611], [4.684, 3.942, 9.24], [6.111, 4.98, 10.11], [3.598, 0.368, 7.826], [8.024, 10.09, 8.57], [3.49, -0.297, 13.35], [5.372, 8.685, 11.338], [4.524, 2.376, 6.137], [1.084, 0.961, 5.905], [5.212, 10.276, 5.821], [9.383, 9.387, 6.017], [5.773, 10.232, 11.557], [1.527, 6.528, 8.951], [2.264, 3.873, 15.642], [1.238, 4.073, 6.003], [2.177, 0.593, 8.615], [4.113, 4.438, 7.794], [4.46, 3.287, 13.916], [6.049, 7.687, 5.806], [4.15, 6.459, 12.051], [2.629, 0.649, 5.425], [8.336, 9.466, 10.018], [6.116, 5.511, 14.439], [6.734, 9.429, 7.807], [9.28, 9.691, 7.622], [1.032, 0.646, 7.493], [8.156, 3.275, 9.688], [2.079, 5.094, 13.39], [1.926, -0.101, 12.909], [10.432, 10.447, 5.324], [4.257, 4.004, 6.237], [6.991, 10.227, 12.657], [8.431, 4.773, 11.689], [8.43, 9.584, 12.85], [9.806, 10.349, 12.415], [0.467, 5.274, 8.635], [1.497, 8.013, 9.669], [6.173, 4.897, 12.871], [1.137, 7.568, 13.289], [6.55, 6.152, 6.12], [5.553, 9.324, 21.745], [8.019, 7.904, 20.402], [3.004, 9.447, 21.858], [8.828, 9.236, 14.408], [2.122, 1.072, 16.317], [0.276, 0.725, 19.772], [0.64, 0.834, 17.641], [10.527, 9.475, 21.901], [9.855, 0.9, 21.548], [4.377, 5.763, 17.64], [0.272, 7.811, 19.813], [0.29, 4.332, 19.87], [9.622, 4.238, 21.415], [4.523, 9.821, 17.481], [9.491, 0.383, 16.818], [6.439, 4.698, 15.857], [7.058, 5.813, 18.262], [9.292, 4.836, 17.164], [3.115, 6.105, 21.786], [8.043, 4.052, 20.231], [3.066, 9.784, 16.159], [0.619, 2.564, 21.694], [8.488, 5.93, 21.876], [6.775, 9.509, 20.175], [1.788, 2.51, 13.46], [1.13, 6.352, 15.731], [7.25, 9.961, 18.282], [4.932, 7.624, 17.573], [5.583, 0.848, 19.939], [8.018, 9.595, 16.386], [4.258, 7.787, 21.296], [1.948, 2.56, 20.169], [3.585, 2.412, 15.341], [2.771, 7.814, 19.882], [1.66, 9.51, 20.252], [1.088, 2.754, 18.066], [4.31, 0.6, 21.549], [0.849, 7.711, 17.228], [7.54, 6.349, 14.486], [9.68, 7.579, 21.453], [0.428, 5.99, 21.757], [5.441, 7.88, 19.543], [2.849, 4.352, 19.941], [4.647, 6.149, 14.629], [5.836, 1.291, 22.556], [5.635, 4.253, 17.734], [6.949, 2.654, 18.187], [8.706, 2.51, 22.257], [6.984, 5.879, 20.358], [8.024, 6.238, 16.518], [8.094, 0.42, 20.827], [1.59, 9.54, 18.1], [4.378, 4.488, 21.45], [5.964, 1.008, 17.708], [6.638, 7.889, 16.568], [3.11, 7.774, 16.516], [1.36, 6.006, 18.148], [3.534, 2.564, 21.619], [10.432, 4.059, 14.911], [6.709, 0.469, 15.971], [1.077, 9.17, 15.647], [5.607, 6.316, 21.732], [2.788, 0.696, 20.027], [1.742, 6.014, 20.187], [0.702, 4.509, 16.917], [9.34, 7.782, 16.886], [6.066, 3.843, 22.236], [4.611, 2.544, 17.053], [0.46, 9.226, 13.789], [4.399, 0.31, 12.202], [2.679, 6.82, 14.453], [6.896, 2.357, 21.317], [5.481, 4.447, 19.79], [3.479, 8.761, 14.107], [1.06, 1.457, 11.731], [3.859, 4.451, 12.375], [3.935, 0.514, 14.692], [8.524, 3.666, 18.444], [6.529, 2.746, 11.38], [8.735, 6.241, 13.04]]}, "run_times": ["melt and quench of 2 cells with the learned potential PET-MAD, 64 runs (152 atoms): 3,425 to 6,943 s each on 4 vCPUs (AMD EPYC, Intel Xeon).", "r²SCAN relaxation, 128 runs (152 atoms): 103 to 882 s each on 16 vCPUs (AMD EPYC, Intel Xeon).", "HSE06 single point, 4 runs (152 atoms): 341 to 690 s each on 16 vCPUs (AMD EPYC, Intel Xeon)."]}